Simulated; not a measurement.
{"series": "exchange with a surface group, as the site's atoms change (reaction: Si₂H₆(g) + Cl* → SiH₃* + SiH₃Cl(g); crystal: Ge; face: (001)-2×1; cover of the other sites: Cl)", "what_changes": "the site's atoms", "about": "These values are gathered from the members' own records, and the series may have further members that aren't given here. A pair of members is compared in the methods that have both. The methods disagree on it if two put it in opposite orders, each by more than any stated margin, and it's otherwise too close to tell if one is within that margin. Signs are counted likewise. A percentage is null where the mean size is within the margin. Agreement between methods doesn't show that they're right.", "quantities": [{"quantity": "the barrier from the lowest earlier minimum on the surface to the saddle, in eV", "methods_and_checks": [{"for": ["at a surface Ge atom"], "about": "Plane-wave PAW DFT on slabs in the DFT code, with no zero-point terms. A learned potential proposed the structures, r²SCAN+rVV10 converged them, and any other method is a single point on those. This sort of step hasn't been checked against measurements. Where 17 of our saddles' energies from the gas were set against experiments, mostly for small molecules on silicon and metals, r²SCAN+rVV10 was off by 0.38 eV on average (70% of their mean size), and too low in 16. On the same structures the error was 0.30 eV (55%) in rev-vdW-DF2, 0.28 eV (51%) in RPBE. RPBE has no dispersion term, so can put a state that dispersion binds, as it does a large adsorbed molecule, far too high. The methods' agreement is therefore also counted without it."}, {"for": ["at a surface Sn atom next to Ge"], "about": "Plane-wave PAW DFT on slabs in the DFT code, with no zero-point terms. A learned potential proposed the structures, r²SCAN+rVV10 converged them, and any other method is a single point on those. This sort of step hasn't been checked against measurements. Where 17 of our saddles' energies from the gas were set against experiments, mostly for small molecules on silicon and metals, r²SCAN+rVV10 was off by 0.38 eV on average (70% of their mean size), and too low in 16. On the same structures the error was 0.30 eV (55%) in rev-vdW-DF2, 0.28 eV (51%) in RPBE. RPBE has no dispersion term, so can put a state that dispersion binds, as it does a large adsorbed molecule, far too high. The methods' agreement is therefore also counted without it. A value “on a cluster” is a hybrid's on the slab, corrected to the named method on a cluster that is cut from it, and so isn't independent of that hybrid's."}], "members": [{"member": "at a surface Ge atom", "r²SCAN+rVV10": 1.89, "HSE06-D3(BJ)": 1.92, "rev-vdW-DF2": 1.82, "RPBE": 2.63, "ωB97M-V": 2.02}, {"member": "at a surface Sn atom next to Ge", "note": "Its own record lists a doubt.", "r²SCAN+rVV10": 1.53, "CCSD(T) on a cluster": 1.8, "HSE06-D3(BJ)": 1.54, "rev-vdW-DF2": 1.44, "RPBE": 1.84, "ωB97M-V": 1.74}], "agreement": {"margin": 0.03, "all methods but RPBE and CCSD(T) on a cluster": {"on_each_member's_sign": {"agree": 2, "disagree": 0}, "on_each_pair's_order": {"agree": 1, "disagree": 0}}, "all methods": {"on_each_member's_sign": {"agree": 2, "disagree": 0}, "on_each_pair's_order": {"agree": 1, "disagree": 0}}, "HSE06-D3(BJ) against r²SCAN+rVV10": {"on_each_member's_sign": {"agree": 2, "disagree": 0}, "on_each_pair's_order": {"agree": 1, "disagree": 0}, "mean_difference": 0.02, "mean_absolute_difference_as_percent_of_the_mean_size": 1.2, "mean_absolute_difference_in_changes_between_members_as_percent_of_their_mean_size": 5.6}, "rev-vdW-DF2 against r²SCAN+rVV10": {"on_each_member's_sign": {"agree": 2, "disagree": 0}, "on_each_pair's_order": {"agree": 1, "disagree": 0}, "mean_difference": -0.08, "mean_absolute_difference_as_percent_of_the_mean_size": 4.7, "mean_absolute_difference_in_changes_between_members_as_percent_of_their_mean_size": 5.6}, "ωB97M-V against r²SCAN+rVV10": {"on_each_member's_sign": {"agree": 2, "disagree": 0}, "on_each_pair's_order": {"agree": 1, "disagree": 0}, "mean_difference": 0.17, "mean_absolute_difference_as_percent_of_the_mean_size": 9.9, "mean_absolute_difference_in_changes_between_members_as_percent_of_their_mean_size": 22.2}, "RPBE against r²SCAN+rVV10": {"on_each_member's_sign": {"agree": 2, "disagree": 0}, "on_each_pair's_order": {"agree": 1, "disagree": 0}, "mean_difference": 0.525, "mean_absolute_difference_as_percent_of_the_mean_size": 30.7, "mean_absolute_difference_in_changes_between_members_as_percent_of_their_mean_size": 119.4}}}, {"quantity": "the largest rise on the whole way from the reactants to the products, any desorption included, in eV", "methods_and_checks": [{"for": ["at a surface Ge atom"], "about": "Plane-wave PAW DFT on slabs in the DFT code, with no zero-point terms. A learned potential proposed the structures, r²SCAN+rVV10 converged them, and any other method is a single point on those. This sort of step hasn't been checked against measurements. Where 17 of our saddles' energies from the gas were set against experiments, mostly for small molecules on silicon and metals, r²SCAN+rVV10 was off by 0.38 eV on average (70% of their mean size), and too low in 16. On the same structures the error was 0.30 eV (55%) in rev-vdW-DF2, 0.28 eV (51%) in RPBE. RPBE has no dispersion term, so can put a state that dispersion binds, as it does a large adsorbed molecule, far too high. The methods' agreement is therefore also counted without it."}, {"for": ["at a surface Sn atom next to Ge"], "about": "Plane-wave PAW DFT on slabs in the DFT code, with no zero-point terms. A learned potential proposed the structures, r²SCAN+rVV10 converged them, and any other method is a single point on those. This sort of step hasn't been checked against measurements. Where 17 of our saddles' energies from the gas were set against experiments, mostly for small molecules on silicon and metals, r²SCAN+rVV10 was off by 0.38 eV on average (70% of their mean size), and too low in 16. On the same structures the error was 0.30 eV (55%) in rev-vdW-DF2, 0.28 eV (51%) in RPBE. RPBE has no dispersion term, so can put a state that dispersion binds, as it does a large adsorbed molecule, far too high. The methods' agreement is therefore also counted without it. A value “on a cluster” is a hybrid's on the slab, corrected to the named method on a cluster that is cut from it, and so isn't independent of that hybrid's."}], "members": [{"member": "at a surface Ge atom", "r²SCAN+rVV10": 1.89, "HSE06-D3(BJ)": 1.92, "rev-vdW-DF2": 1.82, "RPBE": 2.79, "ωB97M-V": 2.02}, {"member": "at a surface Sn atom next to Ge", "note": "Its own record lists a doubt.", "r²SCAN+rVV10": 1.53, "CCSD(T) on a cluster": 1.8, "HSE06-D3(BJ)": 1.54, "rev-vdW-DF2": 1.44, "RPBE": 2.43, "ωB97M-V": 1.74}], "agreement": {"margin": 0.03, "all methods but RPBE and CCSD(T) on a cluster": {"on_each_member's_sign": {"agree": 2, "disagree": 0}, "on_each_pair's_order": {"agree": 1, "disagree": 0}}, "all methods": {"on_each_member's_sign": {"agree": 2, "disagree": 0}, "on_each_pair's_order": {"agree": 1, "disagree": 0}}, "HSE06-D3(BJ) against r²SCAN+rVV10": {"on_each_member's_sign": {"agree": 2, "disagree": 0}, "on_each_pair's_order": {"agree": 1, "disagree": 0}, "mean_difference": 0.02, "mean_absolute_difference_as_percent_of_the_mean_size": 1.2, "mean_absolute_difference_in_changes_between_members_as_percent_of_their_mean_size": 5.6}, "rev-vdW-DF2 against r²SCAN+rVV10": {"on_each_member's_sign": {"agree": 2, "disagree": 0}, "on_each_pair's_order": {"agree": 1, "disagree": 0}, "mean_difference": -0.08, "mean_absolute_difference_as_percent_of_the_mean_size": 4.7, "mean_absolute_difference_in_changes_between_members_as_percent_of_their_mean_size": 5.6}, "ωB97M-V against r²SCAN+rVV10": {"on_each_member's_sign": {"agree": 2, "disagree": 0}, "on_each_pair's_order": {"agree": 1, "disagree": 0}, "mean_difference": 0.17, "mean_absolute_difference_as_percent_of_the_mean_size": 9.9, "mean_absolute_difference_in_changes_between_members_as_percent_of_their_mean_size": 22.2}, "RPBE against r²SCAN+rVV10": {"on_each_member's_sign": {"agree": 2, "disagree": 0}, "on_each_pair's_order": {"agree": 1, "disagree": 0}, "mean_difference": 0.9, "mean_absolute_difference_as_percent_of_the_mean_size": 52.6, "mean_absolute_difference_in_changes_between_members_as_percent_of_their_mean_size": 0.0}}}, {"quantity": "the saddle's energy from the gas, in eV", "methods_and_checks": [{"for": ["at a surface Ge atom"], "about": "Plane-wave PAW DFT on slabs in the DFT code, with no zero-point terms. A learned potential proposed the structures, r²SCAN+rVV10 converged them, and any other method is a single point on those. This sort of step hasn't been checked against measurements. Where 17 of our saddles' energies from the gas were set against experiments, mostly for small molecules on silicon and metals, r²SCAN+rVV10 was off by 0.38 eV on average (70% of their mean size), and too low in 16. On the same structures the error was 0.30 eV (55%) in rev-vdW-DF2, 0.28 eV (51%) in RPBE. RPBE has no dispersion term, so can put a state that dispersion binds, as it does a large adsorbed molecule, far too high. The methods' agreement is therefore also counted without it."}, {"for": ["at a surface Sn atom next to Ge"], "about": "Plane-wave PAW DFT on slabs in the DFT code, with no zero-point terms. A learned potential proposed the structures, r²SCAN+rVV10 converged them, and any other method is a single point on those. This sort of step hasn't been checked against measurements. Where 17 of our saddles' energies from the gas were set against experiments, mostly for small molecules on silicon and metals, r²SCAN+rVV10 was off by 0.38 eV on average (70% of their mean size), and too low in 16. On the same structures the error was 0.30 eV (55%) in rev-vdW-DF2, 0.28 eV (51%) in RPBE. RPBE has no dispersion term, so can put a state that dispersion binds, as it does a large adsorbed molecule, far too high. The methods' agreement is therefore also counted without it. A value “on a cluster” is a hybrid's on the slab, corrected to the named method on a cluster that is cut from it, and so isn't independent of that hybrid's."}], "members": [{"member": "at a surface Ge atom", "r²SCAN+rVV10": 1.67, "HSE06-D3(BJ)": 1.62, "rev-vdW-DF2": 1.61, "RPBE": 2.79, "ωB97M-V": 1.75}, {"member": "at a surface Sn atom next to Ge", "note": "Its own record lists a doubt.", "r²SCAN+rVV10": 1.2, "CCSD(T) on a cluster": 1.38, "HSE06-D3(BJ)": 1.12, "rev-vdW-DF2": 1.16, "RPBE": 2.43, "ωB97M-V": 1.28}], "agreement": {"margin": 0.03, "all methods but RPBE and CCSD(T) on a cluster": {"on_each_member's_sign": {"agree": 2, "disagree": 0}, "on_each_pair's_order": {"agree": 1, "disagree": 0}}, "all methods": {"on_each_member's_sign": {"agree": 2, "disagree": 0}, "on_each_pair's_order": {"agree": 1, "disagree": 0}}, "HSE06-D3(BJ) against r²SCAN+rVV10": {"on_each_member's_sign": {"agree": 2, "disagree": 0}, "on_each_pair's_order": {"agree": 1, "disagree": 0}, "mean_difference": -0.065, "mean_absolute_difference_as_percent_of_the_mean_size": 4.5, "mean_absolute_difference_in_changes_between_members_as_percent_of_their_mean_size": 6.4}, "rev-vdW-DF2 against r²SCAN+rVV10": {"on_each_member's_sign": {"agree": 2, "disagree": 0}, "on_each_pair's_order": {"agree": 1, "disagree": 0}, "mean_difference": -0.05, "mean_absolute_difference_as_percent_of_the_mean_size": 3.5, "mean_absolute_difference_in_changes_between_members_as_percent_of_their_mean_size": 4.3}, "ωB97M-V against r²SCAN+rVV10": {"on_each_member's_sign": {"agree": 2, "disagree": 0}, "on_each_pair's_order": {"agree": 1, "disagree": 0}, "mean_difference": 0.08, "mean_absolute_difference_as_percent_of_the_mean_size": 5.6, "mean_absolute_difference_in_changes_between_members_as_percent_of_their_mean_size": 0.0}, "RPBE against r²SCAN+rVV10": {"on_each_member's_sign": {"agree": 2, "disagree": 0}, "on_each_pair's_order": {"agree": 1, "disagree": 0}, "mean_difference": 1.18, "mean_absolute_difference_as_percent_of_the_mean_size": 81.9, "mean_absolute_difference_in_changes_between_members_as_percent_of_their_mean_size": 23.4}}}, {"quantity": "the adsorption energy, in eV", "methods_and_checks": [{"for": ["at a surface Ge atom"], "about": "Plane-wave PAW DFT on slabs in the DFT code, with no zero-point terms. A learned potential proposed the structures, r²SCAN+rVV10 converged them, and any other method is a single point on those. This sort of step hasn't been checked against measurements. Where 17 of our saddles' energies from the gas were set against experiments, mostly for small molecules on silicon and metals, r²SCAN+rVV10 was off by 0.38 eV on average (70% of their mean size), and too low in 16. On the same structures the error was 0.30 eV (55%) in rev-vdW-DF2, 0.28 eV (51%) in RPBE. RPBE has no dispersion term, so can put a state that dispersion binds, as it does a large adsorbed molecule, far too high. The methods' agreement is therefore also counted without it."}, {"for": ["at a surface Sn atom next to Ge"], "about": "Plane-wave PAW DFT on slabs in the DFT code, with no zero-point terms. A learned potential proposed the structures, r²SCAN+rVV10 converged them, and any other method is a single point on those. This sort of step hasn't been checked against measurements. Where 17 of our saddles' energies from the gas were set against experiments, mostly for small molecules on silicon and metals, r²SCAN+rVV10 was off by 0.38 eV on average (70% of their mean size), and too low in 16. On the same structures the error was 0.30 eV (55%) in rev-vdW-DF2, 0.28 eV (51%) in RPBE. RPBE has no dispersion term, so can put a state that dispersion binds, as it does a large adsorbed molecule, far too high. The methods' agreement is therefore also counted without it. A value “on a cluster” is a hybrid's on the slab, corrected to the named method on a cluster that is cut from it, and so isn't independent of that hybrid's."}], "members": [{"member": "at a surface Ge atom", "r²SCAN+rVV10": -0.23, "HSE06-D3(BJ)": -0.3, "rev-vdW-DF2": -0.21, "RPBE": 0.16, "ωB97M-V": -0.27}, {"member": "at a surface Sn atom next to Ge", "note": "Its own record lists a doubt.", "r²SCAN+rVV10": -0.33, "CCSD(T) on a cluster": -0.42, "HSE06-D3(BJ)": -0.42, "rev-vdW-DF2": -0.28, "RPBE": 0.6, "ωB97M-V": -0.46}], "agreement": {"margin": 0.03, "all methods but RPBE and CCSD(T) on a cluster": {"on_each_member's_sign": {"agree": 2, "disagree": 0}, "on_each_pair's_order": {"agree": 1, "disagree": 0}}, "all methods": {"on_each_member's_sign": {"agree": 0, "disagree": 2}, "on_each_pair's_order": {"agree": 0, "disagree": 1}}, "HSE06-D3(BJ) against r²SCAN+rVV10": {"on_each_member's_sign": {"agree": 2, "disagree": 0}, "on_each_pair's_order": {"agree": 1, "disagree": 0}, "mean_difference": -0.08, "mean_absolute_difference_as_percent_of_the_mean_size": 28.6, "mean_absolute_difference_in_changes_between_members_as_percent_of_their_mean_size": 20.0}, "rev-vdW-DF2 against r²SCAN+rVV10": {"on_each_member's_sign": {"agree": 2, "disagree": 0}, "on_each_pair's_order": {"agree": 1, "disagree": 0}, "mean_difference": 0.035, "mean_absolute_difference_as_percent_of_the_mean_size": 12.5, "mean_absolute_difference_in_changes_between_members_as_percent_of_their_mean_size": 30.0}, "ωB97M-V against r²SCAN+rVV10": {"on_each_member's_sign": {"agree": 2, "disagree": 0}, "on_each_pair's_order": {"agree": 1, "disagree": 0}, "mean_difference": -0.085, "mean_absolute_difference_as_percent_of_the_mean_size": 30.4, "mean_absolute_difference_in_changes_between_members_as_percent_of_their_mean_size": 90.0}, "RPBE against r²SCAN+rVV10": {"on_each_member's_sign": {"agree": 0, "disagree": 2}, "on_each_pair's_order": {"agree": 0, "disagree": 1}, "mean_difference": 0.66, "mean_absolute_difference_as_percent_of_the_mean_size": 235.7, "mean_absolute_difference_in_changes_between_members_as_percent_of_their_mean_size": 540.0}}}, {"quantity": "the reaction energy, in eV", "methods_and_checks": [{"for": ["at a surface Ge atom"], "about": "Plane-wave PAW DFT on slabs in the DFT code, with no zero-point terms. A learned potential proposed the structures, r²SCAN+rVV10 converged them, and any other method is a single point on those. This sort of step hasn't been checked against measurements. Where 17 of our saddles' energies from the gas were set against experiments, mostly for small molecules on silicon and metals, r²SCAN+rVV10 was off by 0.38 eV on average (70% of their mean size), and too low in 16. On the same structures the error was 0.30 eV (55%) in rev-vdW-DF2, 0.28 eV (51%) in RPBE. RPBE has no dispersion term, so can put a state that dispersion binds, as it does a large adsorbed molecule, far too high. The methods' agreement is therefore also counted without it."}, {"for": ["at a surface Sn atom next to Ge"], "about": "Plane-wave PAW DFT on slabs in the DFT code, with no zero-point terms. A learned potential proposed the structures, r²SCAN+rVV10 converged them, and any other method is a single point on those. This sort of step hasn't been checked against measurements. Where 17 of our saddles' energies from the gas were set against experiments, mostly for small molecules on silicon and metals, r²SCAN+rVV10 was off by 0.38 eV on average (70% of their mean size), and too low in 16. On the same structures the error was 0.30 eV (55%) in rev-vdW-DF2, 0.28 eV (51%) in RPBE. RPBE has no dispersion term, so can put a state that dispersion binds, as it does a large adsorbed molecule, far too high. The methods' agreement is therefore also counted without it. A value “on a cluster” is a hybrid's on the slab, corrected to the named method on a cluster that is cut from it, and so isn't independent of that hybrid's."}], "members": [{"member": "at a surface Ge atom", "r²SCAN+rVV10": -0.75, "HSE06-D3(BJ)": -0.8, "rev-vdW-DF2": -0.71, "RPBE": -0.53, "ωB97M-V": -0.88}, {"member": "at a surface Sn atom next to Ge", "note": "Its own record lists a doubt.", "r²SCAN+rVV10": -0.68, "CCSD(T) on a cluster": -0.82, "HSE06-D3(BJ)": -0.74, "rev-vdW-DF2": -0.68, "RPBE": -0.52, "ωB97M-V": -0.83}], "agreement": {"margin": 0.03, "all methods but RPBE and CCSD(T) on a cluster": {"on_each_member's_sign": {"agree": 2, "disagree": 0}, "on_each_pair's_order": {"agree": 0, "disagree": 0, "too_close_to_tell": 1}}, "all methods": {"on_each_member's_sign": {"agree": 2, "disagree": 0}, "on_each_pair's_order": {"agree": 0, "disagree": 0, "too_close_to_tell": 1}}, "HSE06-D3(BJ) against r²SCAN+rVV10": {"on_each_member's_sign": {"agree": 2, "disagree": 0}, "on_each_pair's_order": {"agree": 1, "disagree": 0}, "mean_difference": -0.055, "mean_absolute_difference_as_percent_of_the_mean_size": 7.7, "mean_absolute_difference_in_changes_between_members_as_percent_of_their_mean_size": 14.3}, "rev-vdW-DF2 against r²SCAN+rVV10": {"on_each_member's_sign": {"agree": 2, "disagree": 0}, "on_each_pair's_order": {"agree": 0, "disagree": 0, "too_close_to_tell": 1}, "mean_difference": 0.02, "mean_absolute_difference_as_percent_of_the_mean_size": 2.8, "mean_absolute_difference_in_changes_between_members_as_percent_of_their_mean_size": 57.1}, "ωB97M-V against r²SCAN+rVV10": {"on_each_member's_sign": {"agree": 2, "disagree": 0}, "on_each_pair's_order": {"agree": 1, "disagree": 0}, "mean_difference": -0.14, "mean_absolute_difference_as_percent_of_the_mean_size": 19.6, "mean_absolute_difference_in_changes_between_members_as_percent_of_their_mean_size": 28.6}, "RPBE against r²SCAN+rVV10": {"on_each_member's_sign": {"agree": 2, "disagree": 0}, "on_each_pair's_order": {"agree": 0, "disagree": 0, "too_close_to_tell": 1}, "mean_difference": 0.19, "mean_absolute_difference_as_percent_of_the_mean_size": 26.6, "mean_absolute_difference_in_changes_between_members_as_percent_of_their_mean_size": 85.7}}}]}